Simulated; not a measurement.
{"formula": "Cu(PF6)F", "space_group": "Imma", "property": "electronic permittivity and Born charges", "method": {"name": "HSE06 perturbation theory, with the ions held, on the structure from r²SCAN, in its magnetic order", "program": "dft", "known_error": "In our tests of HSE06 on 15 magnetic insulators, beside four in which it gave no value or didn't finish, the electronic permittivity was typically 6% from the measured one, and no crystal's mean error was much over 10%, except in two compounds of Eu, whose values were 20 and 51% too high."}, "notes": ["The indices and the reflectance, at normal incidence, hold well below the gap and above the vibrations, and the polarisability is by Clausius and Mossotti's relation. A single permittivity is a mean over directions, and the single index and the reflectance follow from the mean electronic permittivity. The principal indices are listed lowest first, and the birefringence is their spread.", "Tensors have x along a and y in the plane of a and b, and a Born tensor is that of the atom at its site's listed position, with a row for each direction of the field. An element's sites are numbered in the structure's order.", "The structure's stability wasn't tested in HSE06.", "The remaining notes are on the crystal's structure and ground state.", "r²SCAN can choose the wrong magnetic order, or give one to a crystal that really has none."], "caution": "The crystal's structure or ground state is in some doubt; see the notes after the results.", "values": {"electronic_permittivity": 1.92, "refractive_index": 1.39, "principal_refractive_indices": [1.355, 1.382, 1.421], "birefringence": 0.066, "reflectance_below_the_gap": 0.026, "electronic_polarisability_Å3_per_formula_unit": 6.54, "electronic_permittivity_tensor": [[2.02, 0, 0], [0, 1.91, 0], [0, 0, 1.84]], "born_charges_e": [{"site": "Cu", "mean": 2.24, "tensor": [[2.67, 0, 0.06], [0, 2.2, 0], [0.18, 0, 1.84]]}, {"site": "P", "mean": 3.98, "tensor": [[4.04, 0, 0], [0, 4.32, 0.25], [0, 0.76, 3.6]]}, {"site": "F1", "mean": -0.98, "tensor": [[-1.78, 0, 0], [0, -0.58, 0], [0, 0, -0.57]]}, {"site": "F2", "mean": -0.77, "tensor": [[-0.6, 0, 0], [0, -0.64, -0.01], [0, -0.02, -1.06]]}, {"site": "F3", "mean": -0.93, "tensor": [[-0.93, -0.44, -0.15], [-0.46, -1.17, -0.27], [-0.2, -0.35, -0.69]]}]}, "structure": {"cell": {"a": 6.822, "b": 10.379, "c": 6.583}, "sites": [["Cu", "4c", 0.25, 0.25, 0.25], ["P", "4a", 0, 0, 0], ["F", "4e", 0, 0.25, 0.3534], ["F", "8h", 0, -0.0212, 0.2372], ["F", "16j", 0.1704, 0.1106, 1.0235]], "relaxed_in": "r²SCAN", "starting_structure": "a calculated one from the Open Quantum Materials Database"}, "ground_state": {"method": "r²SCAN", "program": "dft", "energy_above_hull_meV_per_atom": 18, "magnetic_order": "antiferromagnetic"}, "notes_on_the_results": {"notes": ["The remaining notes are on the crystal's structure and ground state.", "The crystal's relaxation moved far from the starting structure.", "Without a U, the gap in r²SCAN of a compound with moments on an open d shell can be several times too narrow."]}, "run_times": {"this_property": ["HSE06 single point (18 atoms, 3×3×3 k-mesh, spin-polarised): 42 s on 16 vCPUs (Intel Xeon).", "HSE06 DFPT permittivity and Born charges with their ground state (18 atoms, 3×3×3 k-mesh, further k-points of its own for the field's response, spin-polarised): 3.8 min on 32 vCPUs (Intel Xeon).", "Together these used 2.2 vCPU-hours."]}}